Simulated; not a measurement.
{"formula": "LaNbVO6", "space_group": "C2", "property": "band gap and magnetic moments under pressure", "method": {"name": "r²SCAN+U (U = 1 eV on V), from cells of slightly less and more volume with the shape and atoms relaxed, at 0 K", "program": "dft", "known_error": "In our tests of r²SCAN on nine mostly stiff crystals without moments, the gap's dE/d ln V was on average 1.0 eV from the measured one and its dE/dP 7 meV per GPa, though a soft crystal's error per GPa can be many times that, and those tests say nothing of a magnet's slopes."}, "notes": ["The remaining notes are on the crystal's structure and ground state.", "r²SCAN+U can choose the wrong magnetic order, or give one to a crystal that really has none.", "A U can give moments to a compound with one d electron that really has none, as it does the metal SrVO₃, and VO₂, whose ions really pair."], "caution": "Some of these results are doubtful; see the notes after them.", "structure": {"cell": {"a": 5.113, "b": 9.087, "c": 5.185, "beta": 91.37}, "sites": [["La", "2a", 0, 0, 0], ["Nb", "2b", 0, 0.6605, 0.5], ["V", "2b", 0, 0.3352, 0.5], ["O", "4c", 0.125, 0.4973, 0.2874], ["O", "4c", 0.1817, 0.1861, 0.2864], ["O", "4c", 0.1961, 0.8142, 0.2968]], "relaxed_in": "r²SCAN+U (U = 1 eV on V)", "starting_structure": "a calculated one from the Alexandria database"}, "values": {"gap_slope_with_pressure_meV_per_GPa": -6.3, "gap_slope_with_log_volume_eV": 0.89, "least_direct_gap_slope_with_log_volume_eV": 0.67, "log_moment_slope_with_log_volume": 0.32, "hydrostatic_bulk_modulus_GPa": 140}, "ground_state": {"method": "r²SCAN+U", "program": "dft", "energy_above_hull_meV_per_atom": 61, "band_gap_eV": 1.42, "magnetic_order": "ferromagnetic", "kind_of_order_is_decided_in_this_method": false}, "notes_on_the_results": {"notes": ["With 2% less and more volume (steps of 0.02 in ln V), and the shape and atoms relaxed, in the same magnetic order, the pressure changes by +2.91 and −2.70 GPa, which is a bulk modulus of 140 GPa. Each 1% of volume changes a by 0.21%, b by 0.22% and c by 0.57%, and the angles too.", "The r²SCAN+U gap changes by −17 meV when squeezed and by +19 meV when stretched, so dE/d ln V is 0.89 eV and dE/dP is −6.3 meV per GPa.", "The least direct gap changes by −12 meV when squeezed and by +15 meV when stretched, so its dE/d ln V is 0.67 eV and its dE/dP is −4.8 meV per GPa.", "The integral of the spin density's size, which is 0.14 μB per atom, changes by −0.63% when squeezed and by +0.65% when stretched, so d ln m/d ln V is 0.32. The net moment doesn't change.", "Its elastic constants didn't settle whether the structure is mechanically stable, and these results are for it with its symmetry kept.", "A slope of under 1 eV in the volume is within the method's error, so even its sign is unsure.", "The remaining notes are on the crystal's structure and ground state.", "The magnetic order is undecided, since the lowest states are too close to rank with confidence.", "The gap depends on the order: in r²SCAN+U and on the same k-points, another state, with opposed spins and no net moment, has a gap that is 0.07 eV wider."]}, "run_times": {"this_property": ["r²SCAN+U relaxation in a fixed cell, 7 runs (9 atoms, 320 k-points, spin-polarised): from 19 s (1 step) to 62 s (6 steps) on 16 vCPUs (AMD EPYC), summing to 5.5 min.", "r²SCAN+U single point with band energies, 3 runs (9 atoms, 320 k-points, bands at 72 k-points, spin-polarised): 17 to 21 s each on 16 vCPUs (AMD EPYC), summing to 58 s.", "Together these used 1.7 vCPU-hours."]}}